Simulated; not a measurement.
{"material": "Os(0001) on Pb-ended PbTiO₃(100) (tetragonal perovskite structure)", "family": "metal films on oxides and halides", "design": {"metal": "Os(0001)", "substrate": "PbTiO3(100):Pb"}, "interface": "Os(0001) on Pb-ended PbTiO₃(100) (tetragonal perovskite structure)", "metal_structure": "hcp", "model": "A clean film on a clean face, at 0 K. It is strained to a common cell with at least six of its atoms to a layer, and never to a smaller one or a multiple of that, even where the two lattices match, so it usually meets the face at many different sites. The work of adhesion is the work to part them, or twice the metal's surface energy if that is less. The contact angle follows from it by the Young–Dupré equation.", "method": "r²SCAN+rVV10 with PAW at 450 eV, in the DFT code. The learned potential PET-MAD searched for the face's reconstruction and the film's placing, and DFT relaxed the lowest that it found, with the ceramic's lower half held and the film's outer layers rigid. There is no dipole correction. Each material's crystal and surface energy, and an insulator's band edges, were calculated once beforehand, and aren't among this design's timed runs.", "check_against_measurements": {"summary": "The work of adhesion was compared with published wetting, mostly read at second hand (Harding 1970, Ogino 1973, Li 1992, Gladkikh 2015, and others). Nearly all is of liquid drops, whose works were divided by 0.78, the median ratio of the liquids' measured tensions to the calculated surface energies. On 46 pairs, changes were 0.73 J/m² off, against 0.84 for predicting none, but changes of substrate alone were no better than predicting none, and Fe, Co and Ni on silica came out about 1 J/m² too low. So the least change is supported only for a change of metal. A single contact angle, fitted to all pairs, does better, at 0.60. Pairs that reacted in the laboratory were left out, though some are allowed here, such as Ti on MgO. The angle was not scored, and the height and the barrier are unchecked. Three pairs that were found later, on Y₂O₃ and BaTiO₃, were missed by 0.4 to 0.6 J/m², and leave those figures nearly as they are. Only 16 of the listed crystals were compared, so the rest are unchecked, as are films of Sb, Bi and compounds.", "properties": {"work of adhesion": {"bar": "missed, with an error in a change of 0.73 J/m² where at most 0.45 was allowed, and 73% of signs right where 80% were needed", "least_change_taken_as_resolved": "0.8 J/m²"}}, "failed": {"a work of adhesion's change between two substrates": "an error in a change of 0.68 J/m², against a bar of 0.45 and 0.60 for predicting no change"}}, "warnings": ["This face's ending names its highest atoms, or an ionic crystal's highest cation, which needn't make up its whole outer plane.", "There is no Hubbard U, and no spin unless the metal is a magnet, so electrons that pass to the oxide's cations are poorly described.", "There is no spin–orbit coupling, which weakens the bonds of metallic bismuth, and lowers the conduction edge of a compound of lead or bismuth."], "work_of_adhesion_J_per_m2": 1.04, "work_to_part_J_per_m2": 1.04, "work_to_part_before_sides_relax_J_per_m2": 1.58, "work_to_part_by_PET_MAD_J_per_m2": 0.57, "given_back_as_sides_relax_J_per_m2": {"film": 0.13, "ceramic": 0.41}, "contact_angle_degrees": 136, "metal_surface_energy_J_per_m2": 3.64, "ceramic_surface_energy_mean_of_both_faces_J_per_m2": 1.07, "first_layer_above_highest_ceramic_atom_angstrom": 2.26, "first_layer_to_nearest_ceramic_atom": {"Os–Ti": {"least_angstrom": 4.1, "mean_angstrom": 4.52, "film_atoms": 10, "film_atoms_near_the_least": 4, "near_means_within_angstrom": 0.35}, "Os–O": {"least_angstrom": 2.21, "mean_angstrom": 2.93, "film_atoms": 10, "film_atoms_near_the_least": 4, "near_means_within_angstrom": 0.35}, "Os–Pb": {"least_angstrom": 2.72, "mean_angstrom": 3.03, "film_atoms": 10, "film_atoms_near_the_least": 4, "near_means_within_angstrom": 0.35}}, "in_the_top_angstrom_of_a_cell_of_the_bare_face": "1 Pb and 1 O", "area_angstrom2": 65.3, "film_principal_strains": [0.0531, -0.0392], "angle_as_laid_between_film_shortest_in_plane_bond_and_face_shortest_repeat_degrees": 8.8, "k_mesh": [5, 2, 1], "electron_barrier_with_HSE06_edges_eV": 1.03, "ceramic_HSE06_gap_on_its_mesh_eV": 2.93, "barrier_range_over_the_middle_atoms_eV": 0.33, "barrier_definition": "The bulk's HSE06 conduction edge, lined up on the electrostatic potential at the slab's middle atoms, less the slab's r²SCAN+rVV10 Fermi level. The range is the span of those atoms' line-ups. That span is between single sites of a thin, relaxed slab, and isn't the mean's error. In 173 test designs the innermost atoms alone moved the mean by at most about 0.25 eV.", "bulk_HSE06_and_r2SCAN_edges_seconds_on_16_CPUs": 9, "crystals": ["PbTiO₃ is indexed in P4mm, with a = 3.874 Å, c = 4.215 Å, as DFT relaxed it. It started from the Crystallography Open Database's entry 2107521, which PET-MAD relaxed first."], "structure_relaxed_by_PET_MAD": {"cell_angstrom": [[3.874, 4.215, 0.0], [-7.749, 8.43, 0.0], [0.0, 0.0, 29.635]], "elements": ["Ti", "Ti", "Ti", "Ti", "O", "O", "O", "O", "O", "O", "O", "O", "Pb", "Pb", "Pb", "Pb", "O", "O", "O", "O", "Ti", "Ti", "Ti", "Ti", "O", "O", "O", "O", "O", "O", "O", "O", "Pb", "Pb", "Pb", "Pb", "O", "O", "O", "O", "Ti", "Ti", "Ti", "Ti", "O", "O", "O", "O", "O", "O", "O", "O", "Pb", "Pb", "Pb", "Pb", "O", "O", "O", "O", "Os", "Os", "Os", "Os", "Os", "Os", "Os", "Os", "Os", "Os", "Os", "Os", "Os", "Os", "Os", "Os", "Os", "Os", "Os", "Os", "Os", "Os", "Os", "Os", "Os", "Os", "Os", "Os", "Os", "Os", "Os", "Os", "Os", "Os", "Os", "Os", "Os", "Os", "Os", "Os"], "positions_angstrom": [[-1.937, 6.157, 5.698], [-1.937, 10.372, 5.698], [-5.812, 10.372, 5.698], [1.937, 6.157, 5.698], [-1.938, 7.908, 5.649], [-5.812, 7.908, 5.649], [1.937, 3.693, 5.649], [-1.938, 3.693, 5.649], [-3.875, 5.837, 5.5], [-3.875, 10.052, 5.5], [-0.0, 1.622, 5.5], [-0.0, 5.837, 5.5], [-0.0, 8.373, 7.38], [-3.874, 8.373, 7.38], [-3.874, 12.588, 7.38], [-0.0, 4.158, 7.38], [-1.938, 5.849, 7.504], [-1.938, 10.064, 7.504], [-5.812, 10.064, 7.504], [1.937, 5.849, 7.504], [-1.937, 6.181, 9.474], [-1.937, 10.396, 9.474], [-5.812, 10.396, 9.474], [1.937, 6.181, 9.474], [-1.937, 7.945, 9.474], [-5.812, 7.945, 9.474], [1.937, 3.73, 9.474], [-1.937, 3.73, 9.474], [-3.874, 5.821, 9.474], [-3.874, 10.036, 9.474], [0.0, 1.606, 9.474], [-0.0, 5.821, 9.474], [-3.851, 4.252, 11.361], [-3.864, 8.437, 11.311], [-0.041, -0.007, 11.32], [0.007, 4.255, 11.354], [-1.87, 5.841, 11.43], [-1.944, 10.016, 11.368], [-5.793, 10.059, 11.384], [1.862, 5.806, 11.436], [-1.93, 6.265, 13.422], [-1.943, 10.431, 13.327], [-5.847, 10.243, 13.353], [1.963, 6.083, 13.498], [-1.88, 8.038, 13.358], [-5.794, 7.986, 13.118], [1.82, 3.617, 13.443], [-1.932, 3.671, 13.556], [-3.853, 5.845, 13.212], [-3.855, 10.1, 13.369], [-0.026, 1.528, 13.242], [-0.018, 5.818, 13.559], [-3.841, 4.316, 15.141], [-3.972, 8.215, 15.159], [0.002, -0.283, 15.124], [-0.009, 4.018, 15.147], [-2.258, 6.047, 15.329], [-1.656, 10.564, 15.29], [-5.975, 9.673, 15.276], [2.218, 5.7, 15.365], [2.62, 5.514, 17.594], [0.829, 3.409, 17.754], [-1.876, 3.824, 17.772], [-0.018, 5.909, 17.76], [-2.66, 6.319, 17.613], [-5.475, 6.676, 17.576], [-0.75, 8.417, 17.78], [-3.424, 8.902, 17.76], [-6.124, 9.365, 17.595], [-4.249, 11.374, 17.729], [0.314, 1.809, 19.754], [2.336, 3.992, 19.795], [-0.391, 4.387, 19.835], [1.503, 6.476, 19.81], [-1.25, 6.885, 19.825], [-3.94, 7.291, 19.745], [-3.098, 4.836, 19.807], [-1.945, 9.476, 19.819], [-4.716, 9.847, 19.805], [-6.571, 7.78, 19.73], [2.698, 5.496, 21.98], [0.761, 3.389, 21.98], [-1.951, 3.81, 21.98], [-0.014, 5.918, 21.98], [-2.726, 6.339, 21.98], [-5.438, 6.761, 21.98], [-0.788, 8.447, 21.98], [-3.5, 8.868, 21.98], [-6.212, 9.29, 21.98], [-4.275, 11.397, 21.98], [0.374, 1.843, 24.135], [2.311, 3.951, 24.135], [-0.401, 4.372, 24.135], [1.536, 6.48, 24.135], [-1.176, 6.901, 24.135], [-3.888, 7.323, 24.135], [-3.113, 4.794, 24.135], [-1.951, 9.43, 24.135], [-4.663, 9.852, 24.135], [-6.6, 7.744, 24.135]]}, "structure_relaxed_by_DFT": {"cell_angstrom": [[3.874, 4.215, 0.0], [-7.749, 8.43, 0.0], [0.0, 0.0, 29.635]], "elements": ["Ti", "Ti", "Ti", "Ti", "O", "O", "O", "O", "O", "O", "O", "O", "Pb", "Pb", "Pb", "Pb", "O", "O", "O", "O", "Ti", "Ti", "Ti", "Ti", "O", "O", "O", "O", "O", "O", "O", "O", "Pb", "Pb", "Pb", "Pb", "O", "O", "O", "O", "Ti", "Ti", "Ti", "Ti", "O", "O", "O", "O", "O", "O", "O", "O", "Pb", "Pb", "Pb", "Pb", "O", "O", "O", "O", "Os", "Os", "Os", "Os", "Os", "Os", "Os", "Os", "Os", "Os", "Os", "Os", "Os", "Os", "Os", "Os", "Os", "Os", "Os", "Os", "Os", "Os", "Os", "Os", "Os", "Os", "Os", "Os", "Os", "Os", "Os", "Os", "Os", "Os", "Os", "Os", "Os", "Os", "Os", "Os"], "positions_angstrom": [[-1.937, 6.157, 5.698], [-1.937, 10.372, 5.698], [-5.812, 10.372, 5.698], [1.937, 6.157, 5.698], [-1.938, 7.908, 5.649], [-5.812, 7.908, 5.649], [1.937, 3.693, 5.649], [-1.938, 3.693, 5.649], [-3.875, 5.837, 5.5], [-3.875, 10.052, 5.5], [-0.0, 1.622, 5.5], [-0.0, 5.837, 5.5], [0.0, 8.373, 7.38], [-3.874, 8.373, 7.38], [-3.874, 12.588, 7.38], [0.0, 4.158, 7.38], [-1.938, 5.849, 7.504], [-1.938, 10.064, 7.504], [-5.812, 10.064, 7.504], [1.937, 5.849, 7.504], [-1.937, 6.181, 9.474], [-1.937, 10.396, 9.474], [-5.812, 10.396, 9.474], [1.937, 6.181, 9.474], [-1.937, 7.945, 9.474], [-5.812, 7.945, 9.474], [1.937, 3.73, 9.474], [-1.937, 3.73, 9.474], [-3.874, 5.821, 9.474], [-3.874, 10.036, 9.474], [0.0, 1.606, 9.474], [0.0, 5.821, 9.474], [-3.853, 4.235, 11.343], [-3.868, 8.44, 11.31], [-0.038, -0.025, 11.309], [0.004, 4.236, 11.351], [-1.86, 5.842, 11.425], [-1.947, 10.024, 11.352], [-5.778, 10.077, 11.363], [1.834, 5.808, 11.426], [-1.938, 6.271, 13.398], [-1.925, 10.448, 13.303], [-5.858, 10.265, 13.322], [1.949, 6.003, 13.492], [-1.859, 8.048, 13.318], [-5.79, 8.002, 13.047], [1.844, 3.65, 13.402], [-2.016, 3.632, 13.589], [-3.86, 5.86, 13.152], [-3.85, 10.117, 13.342], [-0.026, 1.576, 13.164], [-0.055, 5.762, 13.601], [-3.817, 4.295, 15.058], [-3.952, 8.235, 15.061], [0.021, -0.316, 15.051], [-0.119, 3.918, 15.123], [-2.355, 6.136, 15.288], [-1.66, 10.644, 15.25], [-5.985, 9.665, 15.21], [2.304, 5.703, 15.32], [2.633, 5.528, 17.503], [0.856, 3.444, 17.64], [-1.886, 3.834, 17.643], [0.006, 5.925, 17.644], [-2.633, 6.352, 17.515], [-5.483, 6.688, 17.471], [-0.735, 8.426, 17.657], [-3.405, 8.924, 17.643], [-6.112, 9.384, 17.505], [-4.255, 11.385, 17.627], [0.36, 1.843, 19.641], [2.34, 3.987, 19.678], [-0.39, 4.4, 19.703], [1.539, 6.498, 19.688], [-1.194, 6.91, 19.69], [-3.904, 7.327, 19.636], [-3.086, 4.832, 19.683], [-1.932, 9.473, 19.684], [-4.671, 9.863, 19.678], [-6.566, 7.785, 19.62], [2.728, 5.51, 21.811], [0.791, 3.402, 21.811], [-1.921, 3.824, 21.811], [0.016, 5.931, 21.811], [-2.696, 6.352, 21.811], [-5.408, 6.774, 21.811], [-0.758, 8.46, 21.811], [-3.471, 8.882, 21.811], [-6.183, 9.303, 21.811], [-4.246, 11.41, 21.811], [0.404, 1.856, 23.966], [2.341, 3.964, 23.966], [-0.371, 4.386, 23.966], [1.566, 6.493, 23.966], [-1.146, 6.914, 23.966], [-3.858, 7.336, 23.966], [-3.083, 4.807, 23.966], [-1.921, 9.444, 23.966], [-4.633, 9.865, 23.966], [-6.57, 7.758, 23.966]]}, "run_times": ["search of a film's placings with PET-MAD (100 atoms): 92 s on 16 vCPUs (AMD EPYC).", "r²SCAN+rVV10 relaxation of a slab, 5 runs (40 to 100 atoms): 48 to 597 s each on 16 vCPUs (AMD EPYC).", "r²SCAN+rVV10 levels of a slab (100 atoms): 67 s on 16 vCPUs (AMD EPYC)."]}